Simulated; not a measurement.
{"formula": "Nb2FeB2", "space_group": "P4/mbm", "property": "surface energy and work function", "of": {"face": "(1 0 0)", "terminations": ["Fe, with B at 0.64 Å beneath it as cut", "B, with Nb at 0.44 Å beneath it as cut"]}, "method": {"name": "r²SCAN on a slab", "program": "dft", "known_error": "In our r²SCAN tests on four faces of Fe and Ni, work functions were 0.25 to 1.0 eV too low, and Fe's mean surface energy matched measurement; other magnets' are untested."}, "notes": ["The slab was started in the crystal's magnetic order, and no other was tried at the face.", "The surface stress is rough: in our test on one face of a metal, it went from 0.8 to 1.9 N/m with the mesh and the thickness.", "The moments are sizes, for each element's outermost atoms, however deep those lie. Each is within a sphere whose radius is about 0.4 of its atom's shortest bond, so a change in that bond at the face changes the value by that alone.", "The slab's two sides differ, so its energy and stress are their means, and any pair of numbers is in the order of the terminations.", "The slab is bare and stoichiometric. A learned potential (PET-OMat) chose its cut and starting positions, from which r²SCAN relaxed it, with its middle held. A reconstruction may have been missed, and no other thickness was tried.", "The remaining notes are on the crystal's structure and ground state.", "r²SCAN puts the magnetic metals Cr, Fe and Co too low in energy beside many of their compounds, so one that has been made can seem unstable, most of all where that element is among its competing phases.", "r²SCAN can give a metal moments that are too large, or that the real one lacks, and can choose the wrong order."], "values": {"mean_surface_energy_J_per_m2": 3.26, "work_function_eV": [4.31, 4.03], "mean_tensile_surface_stress_averaged_over_directions_N_per_m": 2.4, "outer_atoms_move_out_from_slab_middle_A": [{"Fe": -0.1}, {"B": -0.33}], "moment_within_spheres_of_topmost_atoms_μB": [{"Fe": 3.0}, {"Fe": 2.15}], "their_moment_within_spheres_in_the_crystal_μB": [{"Fe": 2.34}, {"Fe": 2.34}]}, "structure": {"cell": {"a": 5.914, "c": 3.268}, "sites": [["Nb", "4g", 0.1812, 0.6812, 0], ["Fe", "2b", 0, 0, 0.5], ["B", "4h", 0.3925, 0.8925, 0.5]], "relaxed_in": "r²SCAN", "starting_structure": "a calculated one from the Materials Project", "slab": {"atoms": 20, "thickness_A": 11.8, "surface_cell": {"a": 3.27, "b": 5.91, "gamma": 90.0}}}, "ground_state": {"method": "r²SCAN", "program": "dft", "energy_above_hull_meV_per_atom": 19, "magnetic_order": "antiferromagnetic"}, "notes_on_the_results": {"notes": ["The cut breaks 20.7 Nb–B (2.40 Å), 20.7 Nb–Fe (2.72 Å), 15.5 Nb–Nb (3.03 to 3.07 Å), 10.3 Fe–B (2.41 Å) and 5.2 B–B (1.80 Å) bonds per nm², for the two new faces together.", "Another cut of this face gives 3.32 J/m²."]}, "run_times": {"this_property": ["The learned potential PET-OMat, first guess at the structure, which DFT may not use (10 atoms): 9 s on 4 vCPUs (AMD EPYC).", "The learned potential PET-OMat, screening and relaxations of candidate slabs, 3 runs (at most 96 atoms): from 35 s (1 face) to 2.0 min (11 faces) on 16 vCPUs (AMD EPYC), summing to 3.4 min.", "r²SCAN relaxation in a fixed cell, 5 runs (spin-polarised, cell with vacuum): from 59 s (20 atoms, 84 k-points, 6 steps) to 4.2 min (60 atoms, 30 k-points, 6 steps) on 16 vCPUs (AMD EPYC), summing to 10 min.", "r²SCAN single point, 10 runs (spin-polarised): from 37 s (10 atoms, 1,870 k-points) to 4.0 min (60 atoms, 63 k-points, cell with vacuum) on 16 vCPUs (AMD EPYC), summing to 16 min.", "Together these used 8.0 vCPU-hours.", "These runs were for 5 cuts of its faces together."]}}